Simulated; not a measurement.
{"formula": "TmCd", "space_group": "Pm-3m", "property": "relaxed structure and ground state", "method": {"name": "B3LYP", "program": "our DFT code", "in_general": "The crystal is relaxed with density functional theory in our DFT code, a plane-wave PAW code, using B3LYP, a hybrid functional that was fitted to molecules, with a fifth of exact exchange, with spin. DFT starts from a learned potential's guess (PET-MAD or PET-OMat) where that lies near the starting structure, and from the starting structure too where the guess goes far. A few collinear magnetic orders are tried wherever a moment survives, and the relaxation keeps the starting symmetry unless such an order lowers it. All this is at 0 K, for perfectly ordered crystals, without zero-point energy, spin–orbit coupling, a Hubbard U or long-range dispersion forces. Here r²SCAN relaxes each crystal first and searches its magnetic orders. B3LYP then relaxes it again on a coarser k-mesh, and its energy is corrected to the usual mesh by the change that r²SCAN shows between the two. In HSE06, where we tested it, that leaves an error of about 2 meV per atom in an insulator, and up to 20 in a metal. Where both functionals give a crystal no moments and a gap of over 0.15 eV, and r²SCAN shows that the coarser mesh displaces its structure, that is corrected in the same way.", "caveats": ["Holding 4f in the core can leave false steps in formation energy against La and Lu, which keep it in the valence. We haven't measured them in B3LYP. A frozen 4f shell overstates the lanthanides' contraction. In our r²SCAN tests against measured cells, insulators' volumes were typically 2% too large with Pr or Nd and 1 to 2% too small with Dy to Tm, against 0.5% too large with Y, La or Lu.", "Our PAW files hold the 4f electrons of Tm in the core, as those of a trivalent ion, so its 4f moments and levels are left out unless a method treats that shell by name."]}, "notes": ["Tm is calculated as trivalent, with its 4f electrons held in the core, so their moment and levels are left out. Its PAW file is pslibrary's, regenerated by Quantum ESPRESSO 7.5's atomic code with an added f projector that was set by agreement with VASP.", "Holding 4f in the core can leave false steps in formation energy against La and Lu, which keep it in the valence. We haven't measured them in B3LYP. A frozen 4f shell overstates the lanthanides' contraction. In our r²SCAN tests against measured cells, insulators' volumes were typically 2% too large with Pr or Nd and 1 to 2% too small with Dy to Tm, against 0.5% too large with Y, La or Lu.", "B3LYP began from r²SCAN's result, and ran on a coarser k-mesh. Its energy is corrected to the usual mesh by the change that r²SCAN shows between the two, which in a metal leaves it uncertain by 5 to 20 meV per atom."], "structure": {"cell": {"a": 3.723}, "sites": [["Tm", "1a", 0, 0, 0], ["Cd", "1b", 0.5, 0.5, 0.5]], "relaxed_in": "B3LYP", "starting_structure": "a measured one from the Crystallography Open Database", "before_relaxation": {"space_group": "Pm-3m", "cell": {"a": 3.645}, "sites": [["Tm", "1a", 0, 0, 0], ["Cd", "1b", 0.5, 0.5, 0.5]]}}, "values": {"volume_Å3_per_atom": 25.79, "density_g_per_cm3": 9.06, "formation_energy_eV_per_atom": -0.352, "band_gap_eV": 0.0, "magnetic_order_without_4f_moments": "none"}, "measured": ["Measured at an unlisted temperature: a = 3.645 Å (Dopovidi Akademii Nauk Ukrains'koi RSR, page 1025, 1966; COD 1524774). The relaxed volume is 6.6% larger."], "notes_on_the_results": {"notes": ["Relaxed TmCd: space group Pm-3m, 2 atoms in the primitive cell, 25.79 Å³ per atom, 9.06 g/cm³", "Neighbours: Tm has 8 Cd at 3.22 Å and 6 Tm at 3.72 Å. Cd has 8 Tm at 3.22 Å and 6 Cd at 3.72 Å.", "Formation energy: −0.352 eV per atom, from hcp Tm (space group P6_3/mmc, with weak ferrimagnetic 5d moments in B3LYP) and hcp Cd (space group P6_3/mmc).", "Magnetism: no moments. Tm's 4f moment is left out, since its 4f electrons are held in the core. No lower state with moments came from a search in r²SCAN.", "r²SCAN had relaxed the crystal to 24.67 Å³ per atom.", "Band gap (B3LYP): none, so it is a metal."]}, "run_times": {"this_calculation": ["The learned potential PET-OMat, first guess at the structure, which DFT may not use (2 atoms): 10 s on 4 vCPUs (Intel Xeon).", "Our DFT code, r²SCAN single point, 10 runs: from 3 s (2 atoms, 1,024 k-points, spin-polarised, light settings) to 8 s (2 atoms, 4,394 k-points) on 4 vCPUs, summing to 51 s.", "Our DFT code, r²SCAN relaxation, 2 runs (2 atoms, 5 steps): 5 s (2,048 k-points) and 10 s (4,394 k-points) on 4 vCPUs.", "Our DFT code, B3LYP relaxation (2 atoms, 864 k-points, 4 steps): 74 s on 16 vCPUs (AMD EPYC).", "Together these used 25 vCPU-minutes."]}}